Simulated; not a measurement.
{"formula": "CsRb2Ca2Br7", "space_group": "I4/mmm", "property": "relaxed structure and formation energy", "method": {"name": "r²SCAN+rVV10", "program": "dft"}, "notes": ["A learned potential took the relaxation's first steps, and DFT finished it. No distortion of lower symmetry was looked for, except any that an order of spins or orbitals brings, so the crystal may be unstable against one.", "The hull is built from a list of measured and predicted phases of these elements, in the same method. Most of those were relaxed by a learned potential and then loosely by DFT, which in a few left the potential's cell as it was.", "A label such as Br1 counts that element's sites, in the structure's order.", "The formation energy is relative to bcc Cs, bcc Rb, fcc Ca and solid Br₂.", "Our list of phases has no other structure of this formula, so none was compared.", "The gap of a halide in r²SCAN+rVV10 is typically 25 to 35% too narrow, by our tests."], "structure": {"cell": {"a": 5.621, "c": 28.267}, "sites": [["Cs", "2a", 0, 0, 0], ["Rb", "4e", 0, 0, 0.1808], ["Ca", "4e", 0, 0, 0.3983], ["Br", "2b", 0, 0, 0.5], ["Br", "4e", 0, 0, 0.2989], ["Br", "8g", 0, 0.5, 0.0979]], "relaxed_in": "r²SCAN+rVV10", "before_relaxation": {"source": "a calculated one, made by putting other elements into a structure from the Materials Project or the Crystallography Open Database and relaxing it with the learned potential PET-OMat", "space_group": "I4/mmm", "cell": {"a": 5.742, "c": 28.875}, "sites": [["Cs", "2a", 0, 0, 0], ["Rb", "4e", 0, 0, 0.1823], ["Ca", "4e", 0, 0, 0.3986], ["Br", "2b", 0, 0, 0.5], ["Br", "4e", 0, 0, 0.3001], ["Br", "8g", 0, 0.5, 0.0989]]}}, "values": {"formation_energy_eV_per_atom": -2.178, "energy_above_hull_meV_per_atom": 19, "cohesive_energy_eV_per_atom": 3.61, "band_gap_eV": 4.89, "gap_is_direct": false, "least_direct_gap_eV": 5.08, "density_g_per_cm3": 3.51, "volume_Å3_per_atom": 37.21, "magnetic_order": "none", "dimensions_of_bonding": 3, "is_polar": false, "nearest_neighbours_Å": {"Ca–Br": 2.81, "Rb–Br": 3.34, "Cs–Br": 3.94}, "neighbours": {"Cs": "12 Br (8 at 3.94 and 4 at 3.97 Å) [CsBr₁₂ cuboctahedron]", "Rb": "9 Br (1 at 3.34, 4 at 3.66 and 4 at 4.02 Å)", "Ca": "6 Br (5 at 2.81 and 1 at 2.88 Å) [CaBr₆ octahedron]", "Br1": "2 Ca at 2.88 Å (180° apart) and 4 Cs at 3.97 Å", "Br2": "1 Ca at 2.81 Å and 5 Rb (1 at 3.34 and 4 at 4.02 Å)", "Br3": "2 Ca at 2.81 Å (176° apart), 2 Rb at 3.66 Å and 2 Cs at 3.94 Å"}, "lowest_mixture_of_other_formulas": [{"formula": "CsCaBr3", "space_group": "Pm-3m", "share_of_atoms": 0.417, "formation_energy_eV_per_atom": -2.254, "structure_is_from": "the Materials Project"}, {"formula": "Rb4CaBr6", "space_group": "R-3c", "share_of_atoms": 0.306, "formation_energy_eV_per_atom": -2.101, "structure_is_from": "Alexandria"}, {"formula": "RbCaBr3", "space_group": "Cmcm", "share_of_atoms": 0.278, "formation_energy_eV_per_atom": -2.219, "structure_is_by_analogy": true}], "energy_above_that_mixture_meV_per_atom": 19}, "notes_on_the_results": {"notes": ["Through its 6 Br, Ca shares corners with 5 Ca (Ca–Br–Ca 176 to 180°). That count leaves out Cs and Rb.", "No moments survive from a start with parallel spins.", "The band gap is indirect, from the zone-boundary point k = (0.5, 0.5, 0) to Γ. The least direct gap lies at Γ. Here k is in the reciprocal axes of the conventional cell."], "on_the_method": {"known_error": "On compounds with a large volume per atom in our tests, it missed measured formation enthalpies by 0.06 eV per atom and volumes by 1.7% on average. Its competing phases and elements may have used any of our builds. Put on one zero, their energies agreed within 0.13 meV per atom in nine of ten, but about one magnetic run in fifty ended in another state."}}, "run_times": {"relaxation_and_ground_state": ["The learned potential PET-MAD, first guess at the structure, which DFT may not use (12 atoms): 10 s on 4 vCPUs (Intel Xeon).", "r²SCAN+rVV10 single point (12 atoms, 25 k-points, spin-polarised): 10 s on 4 vCPUs (Intel Xeon).", "r²SCAN+rVV10 relaxation (12 atoms, 25 k-points, 6 steps): 29 s on 4 vCPUs (Intel Xeon).", "r²SCAN+rVV10 relaxation (12 atoms, 100 k-points, 2 steps): 18 s on 16 vCPUs (Intel Xeon).", "r²SCAN+rVV10 single point with band energies (12 atoms, 25 k-points, bands at 30 k-points): 6 s on 16 vCPUs (AMD EPYC).", "r²SCAN+rVV10 single point with band energies (12 atoms, 25 k-points, bands at 7 k-points): 13 s on 4 vCPUs (Intel Xeon).", "Together these used 11 vCPU-minutes."]}}